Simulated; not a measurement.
{"formula": "Rb3LaSm2S6", "space_group": "C2/m", "property": "Bader charges", "method": {"name": "r²SCAN+rVV10, with Bader's analysis of the density", "program": "our DFT code", "known_error": "In our tests on ten compounds of lanthanides with 4f in the core, our DFT code's charge on the lanthanide was 0.03 to 0.08 e higher than VASP's, and no other element's differed by more."}, "notes": ["A Bader charge is not an oxidation state: in a salt it's usually smaller, and in an alloy it also counts how the atoms share the space.", "Our own script averages the atoms' charges, and gives any maximum of the density on a bond between two like atoms of a non-metal or metalloid to those atoms.", "The remaining notes are on the crystal's structure and ground state.", "Sm is calculated as trivalent, with its 4f electrons held in the core, so their moment and levels are left out. Its PAW file is pslibrary's, regenerated with an added f projector that was set by agreement with VASP.", "Sm's empty 4f level may really lie below the conduction band, and narrow the gap.", "The gap in r²SCAN+rVV10 is usually too narrow, unless a real 4f level lies inside it."], "values": {"mean_charges_e": {"Rb": 0.8, "La": 1.92, "Sm": 1.96, "S": -1.37}, "mean_basin_volumes_Å3": {"Rb": 27.9, "La": 21.3, "Sm": 18.1, "S": 34.3}}, "structure": {"cell": {"a": 7.252, "b": 12.56, "c": 7.991, "beta": 107.62}, "sites": [["Rb", "2a", 0, 0, 0], ["Rb", "4g", 0, 0.3343, 0], ["La", "2d", 0, 0.5, 0.5], ["Sm", "4h", 0, 0.1667, 0.5], ["S", "4i", 0.2255, 0, 0.6986], ["S", "8j", 0.2367, 0.3296, 0.6987]], "relaxed_in": "r²SCAN+rVV10", "starting_structure": "a calculated one from the Alexandria database"}, "ground_state": {"method": "r²SCAN+rVV10", "program": "our DFT code", "energy_above_hull_meV_per_atom": 2, "magnetic_order_without_4f_moments": "none"}, "run_times": {"this_property": ["Our DFT code, r²SCAN+rVV10 single point with Bader charges (12 atoms, 108 k-points): 14 s on 16 vCPUs (Intel Xeon)."]}}